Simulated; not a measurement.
{"formula": "BiMnS2Br", "space_group": "C2/m", "property": "lattice thermal conductivity", "of": {"temperature_K": 300}, "method": {"name": "the phonons' Boltzmann equation with three-phonon, four-phonon and isotope scattering but none by spins, and wave-like tunnelling between branches, on forces from r²SCAN", "program": "The DFT code, phono3py 4.13 and FourPhonon 1.3, with our own scripts for the force constants", "known_error": "In our test of r²SCAN near 300 K on 7 crystals with such strongly damped phonons, it was typically a factor of 1.4 from the measured value, and mostly too low. None of those was a metal or a magnet, or held hydrogen."}, "notes": ["The crystal is taken as perfectly ordered, and any mixing of its elements on one kind of site, as in a solid solution, would usually lower the conductivity, and greatly if their masses differ widely.", "The conductivity is a mean over directions, for the perfect lattice as it is at 0 K, whether or not that survives to this temperature.", "The force constants were fitted to the forces in 70 randomly displaced supercells, with Born charges found by perturbation theory with PBEsol+U, on the crystal as relaxed in that, with a U of 3.9 eV on Mn.", "The strongest bonds set the cubic forces' share, which says little of a loosely held atom.", "The carriers' medians are weighted by the heat that each mode carries, and that of the free path needn't be the product of the other two. These medians follow whichever modes still carry the heat, so more scattering can raise them.", "The carriers' speed along a direction is only its part that way, and the figures that name no direction are of the mean.", "Branches are counted from the lowest at each wavevector.", "The phonons' mesh has 1,050 wavevectors, and a listed mode's share of the heat is that of all its equivalent wavevectors together. The modes nearest Γ also stand for the longer waves that the mesh misses, so their shares, and those of the lowest frequencies, depend on the mesh.", "Tunnelling between branches is in the conductivity, and is left out of the shares of the heat and of the medians.", "The heat capacity and the diffusivity too are the vibrations' alone.", "Wavevectors q are in the reciprocal axes of the conventional cell.", "The vibrations are calculated without spin–orbit coupling, which can shift them with such heavy atoms.", "The remaining notes are on the crystal's structure and ground state.", "Without spin–orbit coupling, the gap in r²SCAN of a compound of Pb, Bi or Po can be far wider than the real one, as it is in PbTe and Bi₂Te₃.", "With spin–orbit coupling a gap in r²SCAN is usually too narrow, so it needn't be nearer the real one than the gap without.", "r²SCAN can choose the wrong magnetic order, or give one to a crystal that really has none."], "caution": "Some of these results are doubtful; see the notes after them.", "structure": {"cell": {"a": 12.711, "b": 3.938, "c": 9.492, "beta": 91.71}, "sites": [["Bi", "4i", 0.287, 0, 0.1975], ["Mn", "2a", 0, 0, 0], ["Mn", "2c", 0, 0, 0.5], ["S", "4i", 0.0709, 0, 0.7552], ["S", "4i", 0.3629, 0, 0.9462], ["Br", "4i", 0.3652, 0, 0.5633]], "relaxed_in": "r²SCAN", "starting_structure": "a calculated one from the Materials Project"}, "values": {"conductivity_W_per_m_K": 1.2, "conductivity_by_axis_W_per_m_K": {"a": 0.88, "b": 1.8, "c": 0.9}, "principal_conductivities_W_per_m_K": [0.81, 0.96, 1.8], "isotopically_pure_conductivity_W_per_m_K": 1.2, "conductivity_in_100_nm_grains_W_per_m_K": 0.95, "conductivity_by_axis_within_one_100_nm_grain_W_per_m_K": {"a": 0.66, "b": 1.5, "c": 0.65}, "frequency_below_which_heat_is_carried_in_100_nm_grains_cm-1": {"50%": 43, "90%": 147}, "percent_of_heat_by_the_lowest_three_branches_in_100_nm_grains": 53, "lattice_thermal_diffusivity_mm2_per_s": 0.73, "isochoric_heat_capacity_MJ_per_m3_K": 1.65, "heat_carriers": {"median_free_path_nm": 14, "median_speed_km_per_s": 1.7, "median_lifetime_ps": 8.1, "percent_of_heat_capacity_that_carries_half_the_heat": 0.84}, "heat_carriers_along_the_best_direction": {"median_speed_km_per_s": 1.3, "median_lifetime_ps": 5.3, "percent_of_heat_capacity_that_carries_half_the_heat": 1.4}, "heat_carriers_along_the_worst_direction": {"median_speed_km_per_s": 1.2, "median_lifetime_ps": 16, "percent_of_heat_capacity_that_carries_half_the_heat": 0.19}, "frequency_below_which_heat_is_carried_cm-1": {"50%": 32, "90%": 124}, "percent_of_heat_by_frequency_cm-1": {"0 to 20": 28, "20 to 40": 30, "40 to 60": 15, "60 to 80": 10, "80 to 100": 4, "100 to 120": 2, "120 to 140": 2, "140 to 160": 2, "160 to 180": 2, "over 180": 4}, "percent_of_heat_by_branch": {"1": 23, "2": 20, "3": 21, "4": 6, "5": 3, "6": 3, "7 to 30": 24}, "modes_that_carry_the_most_heat": [{"branch": 3, "at": "q = (0, 1/15, 0)", "equivalent_wavevectors": 2, "frequency_cm-1": 23, "speed_km_per_s": 3.9, "lifetime_ps": 32, "percent_of_heat": 3.2}, {"branch": 2, "at": "q = (1/5, 1/15, 0)", "equivalent_wavevectors": 4, "frequency_cm-1": 16, "speed_km_per_s": 2.1, "lifetime_ps": 67, "percent_of_heat": 3.0}, {"branch": 3, "at": "q = (1/5, 0, 0)", "equivalent_wavevectors": 2, "frequency_cm-1": 18, "speed_km_per_s": 3.3, "lifetime_ps": 44, "percent_of_heat": 2.9}, {"branch": 1, "at": "q = (0, 0, 1/7)", "equivalent_wavevectors": 2, "frequency_cm-1": 10, "speed_km_per_s": 2.0, "lifetime_ps": 120, "percent_of_heat": 2.7}, {"branch": 3, "at": "q = (0, 1/15, 1/7)", "equivalent_wavevectors": 4, "frequency_cm-1": 28, "speed_km_per_s": 3.6, "lifetime_ps": 20, "percent_of_heat": 2.6}, {"branch": 1, "at": "q = (1/5, 1/15, 0)", "equivalent_wavevectors": 4, "frequency_cm-1": 15, "speed_km_per_s": 1.9, "lifetime_ps": 53, "percent_of_heat": 2.2}, {"branch": 1, "at": "q = (1/5, 0, 0)", "equivalent_wavevectors": 2, "frequency_cm-1": 10, "speed_km_per_s": 2.1, "lifetime_ps": 78, "percent_of_heat": 2.1}, {"branch": 2, "at": "q = (0, 0, 1/7)", "equivalent_wavevectors": 2, "frequency_cm-1": 10, "speed_km_per_s": 2.0, "lifetime_ps": 88, "percent_of_heat": 2.0}], "heat_capacity_weighted_anharmonic_linewidth_percent_of_frequency": 5.3, "cubic_forces_at_classical_thermal_displacements_percent_of_harmonic": 18, "four_phonon_percent_of_heat_carrying_phonons_scattering": 12, "tunnelling_percent_of_conductivity": 16}, "ground_state": {"method": "r²SCAN", "program": "dft", "energy_above_hull_meV_per_atom": 0, "magnetic_order": "antiferromagnetic"}, "notes_on_the_results": {"notes": ["The direction of the lowest principal value lies 41° from a.", "The forces are those of the antiferromagnetic state that was calculated, at 0 K. Its spins then have less symmetry than the crystal, so the fit averages the force constants over their domains, and misses the harmonic forces by 0.5%. Heat that the spins carry is left out, and so is their scattering of phonons. That scattering would lower the lattice's part, above all where the spins are disordered. In our test at 300 K, MnF₂, MnO and MnTe, and NiO and Fe₂O₃ with a U, came out at 0.7 to 1.4 times their measured conductivities, but Cr₂O₃ at 3.4 times.", "The conductivity would be 12% higher without four-phonon scattering, and 1% lower in the relaxation-time approximation.", "Our own correction for the longest sound waves, which phono3py's mesh samples poorly, gives 11% of the conductivity.", "The grains' walls are taken to scatter every phonon. The conductivity in grains includes 0.19 W/(m K) of tunnelling, which was calculated again with the walls' scattering added to the modes' widths. The values by axis within one grain include tunnelling.", "Tunnelling isn't calculated again for the mean values without four-phonon scattering and with one isotope of each element, but is held at 0.19 W/(m K).", "By the fitted force constants, the lowest optical mode at Γ is 37 cm⁻¹, moving the atoms mostly along b, with 96% of its kinetic energy on Bi; and the lowest mode of the waves that double the cell, at q = (0, 0, 1/2), is 26 cm⁻¹, moving the atoms mostly along b, with 79% of its kinetic energy on Bi and 13% on S. Under 40 cm⁻¹ the fit can be off by tens of cm⁻¹, and can hide a weak instability. A mode can be low because its atoms are heavy, so these shares needn't show which atom is held most loosely.", "At 300 K its phonons are strongly damped. Heat then also shifts their frequencies, which is left out, and can change the value by a third or more.", "A separate calculation of its harmonic spectrum, by frozen waves, found no imaginary mode at its own wavevectors."]}, "run_times": {"this_property": ["Drawing of randomly displaced supercells: 2 s on 4 vCPUs (Intel Xeon).", "r²SCAN single point, 74 runs (spin-polarised): from 14 s (60 atoms, 4 k-points) to 76 s (100 atoms, 2×2×2 k-mesh) on 16 vCPUs (AMD EPYC), summing to 49 min.", "PBEsol+U single point (20 atoms, 24 k-points, spin-polarised): 20 s on 4 vCPUs (AMD EPYC).", "PBEsol+U single point (20 atoms, 80 k-points, spin-polarised): 17 s on 16 vCPUs (AMD EPYC).", "PBEsol+U relaxation (20 atoms, 24 k-points, spin-polarised, 9 steps): 21 s on 16 vCPUs (AMD EPYC).", "PBEsol+U single point with band energies, 2 runs (20 atoms, 80 k-points, spin-polarised): 28 s (bands at 45 k-points) and 38 s (bands at 109 k-points) on 16 vCPUs (AMD EPYC).", "PBEsol+U DFPT permittivity and Born charges with their ground state (20 atoms, 48 k-points, further k-points of its own for the field's response, spin-polarised): 1.9 min on 16 vCPUs (AMD EPYC).", "phono3py and FourPhonon, phonon Boltzmann transport with three-phonon scattering and randomly sampled four-phonon processes, after a fit of force constants to given forces (10 atoms, 1,050 three-phonon q-points): 7.0 min on 16 vCPUs (AMD EPYC).", "Together these used 16 vCPU-hours."]}}